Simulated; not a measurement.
{"formula": "Sr6Bi3O", "space_group": "Cmc2_1", "property": "electric field gradients and quadrupole couplings", "method": {"name": "r²SCAN+rVV10", "program": "dft", "known_error": "In our tests on 74 crystals, 83 quadrupole couplings of various elements lay typically 10% from the measured ones, and within 25% four times in five, though small ones can be far off."}, "notes": ["The gradients are for atoms at rest. Vzz is the tensor's principal value of largest size. A coupling is the size of eQVzz/h, for the isotope's tabulated quadrupole moment Q (Stone, IAEA, INDC(NDS)-0833, 2021, and for Bi arXiv:2503.19488). A site's number counts its element's sites in the structure's order. The gradients are calculated with harder PAW data than usual, which can change the gradients at elements other than Bi by about a tenth.", "Spin–orbit coupling is left out, which can move the gradients at and beside Bi. In our tests it moved some heavy elements' by next to nothing, and Bi's in Bi₂Se₃ by over half."], "caution": "Some of these results are doubtful; see the notes after them.", "values": {"sites": {"Sr1": {"Vzz_1e21_V_per_m2": -6.62, "asymmetry": 0.28, "isotope": "87Sr", "quadrupole_coupling_size_MHz": 48.8, "highest_NQR_line_MHz": 8.08}, "Sr2": {"Vzz_1e21_V_per_m2": -11.1, "asymmetry": 0.2, "isotope": "87Sr", "quadrupole_coupling_size_MHz": 82.0, "highest_NQR_line_MHz": 13.6}, "Sr3": {"Vzz_1e21_V_per_m2": -7.02, "asymmetry": 0.64, "isotope": "87Sr", "quadrupole_coupling_size_MHz": 51.8, "highest_NQR_line_MHz": 8.33}, "Sr4": {"Vzz_1e21_V_per_m2": 2.42, "asymmetry": 0.93, "isotope": "87Sr", "quadrupole_coupling_size_MHz": 17.9, "highest_NQR_line_MHz": 2.76}, "Bi1": {"Vzz_1e21_V_per_m2": -15.0, "asymmetry": 0.05, "Vzz_axis": "at 48° to its shortest bond (to Sr)", "isotope": "209Bi", "quadrupole_coupling_size_MHz": 153, "highest_NQR_line_MHz": 25.4}, "Bi2": {"Vzz_1e21_V_per_m2": -20.0, "asymmetry": 0.75, "Vzz_axis": "at 45° to its shortest bond (to Sr)", "isotope": "209Bi", "quadrupole_coupling_size_MHz": 204, "highest_NQR_line_MHz": 32.5}, "O": {"Vzz_1e21_V_per_m2": -0.83, "asymmetry": 0.11, "isotope": "17O", "quadrupole_coupling_size_MHz": 0.513, "highest_NQR_line_MHz": 0.153}}}, "structure": {"cell": {"a": 12.804, "b": 15.92, "c": 7.674}, "sites": [["Sr", "4a", 0, 0.052, 0], ["Sr", "4a", 0, 0.2162, 0.4246], ["Sr", "8b", 0.1457, 0.2583, 0.9784], ["Sr", "8b", 0.1576, 0.4828, 0.4338], ["Bi", "4a", 0, 0.3809, 0.7122], ["Bi", "8b", 0.1777, 0.1062, 0.6637], ["O", "4a", 0, 0.1911, 0.1171]], "relaxed_in": "r²SCAN+rVV10", "starting_structure": "a calculated one from the Alexandria database"}, "ground_state": {"method": "r²SCAN+rVV10", "program": "dft", "energy_above_hull_meV_per_atom": 147, "magnetic_order": "none"}, "notes_on_the_results": {"notes": ["By Löwdin's projections, Bi1's p orbital along the axis of Vzz holds 1.36 electrons, and the two across it 1.34 each on average; Bi2's p orbital along the axis of Vzz holds 1.37 electrons, and the two across it 1.34 each on average. These counts move charge from anions to cations, so they compare only between sites with like neighbours, and to about 0.03 electron. In our tests an imbalance of under 0.2 electron followed the gradient poorly.", "At Sr1, Sr2, Sr3, Sr4 and O, a coarser mesh of k-points may change the gradient by up to a quarter, or by 0.04 × 10²¹ V/m² where it is small.", "Where the asymmetry is near 1, Vzz's sign and axis say little."]}, "run_times": {"this_property": ["r²SCAN+rVV10 single point with electric field gradients, 2 runs (20 atoms, 800 eV cutoff): 93 s (120 k-points) and 3.2 min (250 k-points) on 16 vCPUs (AMD EPYC).", "r²SCAN+rVV10 single point (20 atoms, 120 k-points): 72 s on 16 vCPUs (AMD EPYC).", "Together these used 95 vCPU-minutes."]}}